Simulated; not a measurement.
{"material": "amorphous C₃₅N₃₁Si₂₇O₇ at 2.504 g/cm³", "family": "covalent amorphous films", "design": {"base": "C", "second": "N", "second_percent": 31, "third": "Si", "third_percent": 27, "fourth": "O", "fourth_percent": 7, "packing": 81}, "nominal_atomic_percent": {"C": 35.0, "N": 31.0, "O": 7.0, "Si": 27.0}, "method": "One cell of this glass, which learned potentials quenched from the melt and DFT then relaxed. One cell's values scatter about the glass's. Springs hindered gas molecules from forming while it was hot, and O from bonding to C or H. The density is an input. So fast a quench leaves far more dangling bonds than a real film has, and the composition may really crystallise or unmix. VASP then calculated the cells in r²SCAN+rVV10 at one k-point, without spin. A cell counts as relaxed if no force is over 0.15 eV/Å. A learned potential proposes how the ions follow a strain or a field, and directions in which it slides are pinned. That can leave one cell's modulus a fifth too high. The moduli are Voigt's averages, an upper bound. Neighbours are counted within 0.4 Å of the sum of their covalent radii but not across four-membered rings, and their means are over the atoms other than hydrogen. The mean bond length averages each kind of bond's median, and leaves out bonds to hydrogen. The formation energy is from the elements' crystals and molecules, whose runs had their own cutoff and k-meshes, with no correction. The electrons' responses are plain r²SCAN's. The spectrum is of independent electrons on a finer mesh, with the empty bands raised by HSE06's shift. The index is at 633 nm, from ε∞ in a finite field, with that spectrum's dispersion. A defect's absorption can pull a cell's index below √ε∞.", "check_against_measurements": {"summary": "Against measurements on deposited films, at their measured densities, this method's mean error, and its root-mean-square error in a change, were: Young's modulus 15% high and 31% (9 cases, and 4 with no value); index 31% high and 76% (10 cases, and 7 with no value); dielectric constant κ 4% low and 23% (13 cases, and 1 with no value). Over amorphous materials of all sorts, they were 1% high and 2% for 50 bond lengths, and 1% high and 13% for 53 coordination numbers. The index did no better than predicting no change. No formation energy or thermal conductivity was compared.", "properties": {"Young's modulus": {"bar": "missed, with an error in a change of 31%, against a bar of 22% and 143% for predicting no change", "least_change_taken_as_resolved": "37%"}, "dielectric constant κ": {"bar": "missed, with an error in a change of 23%, against a bar of 15% and 40% for predicting no change", "least_change_taken_as_resolved": "27%"}, "mean bond length": {"bar": "missed, with an error in a change of 2.7% among films, against a bar of 2% and 22% for predicting no change", "least_change_taken_as_resolved": "4%"}, "mean coordination number": {"bar": "missed, with an error in a change of 13% (15% among films), against a bar of 10% and 69% for predicting no change", "least_change_taken_as_resolved": "17%"}}, "failed": {"refractive index": "an error in a change of 76%, against a bar of 3.5% and 18% for predicting no change"}}, "atoms_in_the_cell": {"C": 34, "N": 30, "O": 7, "Si": 26}, "density_g_per_cm3": 2.504, "youngs_modulus_gpa": 195.225, "mean_coordination": 3.113, "mean_bond_length_angstrom": 1.65, "formation_energy_ev_per_atom": -0.492, "pressure_gpa": -4.626, "bulk_modulus_gpa": 122.227, "shear_modulus_gpa": 79.116, "hse06_gap_between_levels_at_gamma_ev": 0.329, "failures": ["It gave no response to a field. Its gap in r²SCAN is under 0.25 eV, which is too narrow for a finite field."], "structure_from_the_learned_potential": {"cubic_cell_side_angstrom": 10.348, "positions_angstrom": {"C": [[3.838, 5.332, 7.103], [2.823, 2.674, 3.432], [0.494, 9.152, 9.212], [3.722, 1.813, 0.805], [1.003, 8.986, 1.152], [2.777, 6.686, 0.63], [4.81, 2.307, 1.544], [2.433, 1.46, 9.345], [2.115, 0.455, 10.307], [2.1, 6.632, 9.966], [2.814, 10.178, 2.25], [8.918, 6.565, 2.996], [2.903, 0.685, 1.114], [0.654, 1.286, 6.144], [2.876, 4.343, 5.255], [2.187, 3.287, 6.24], [0.624, 9.593, 7.762], [3.642, 1.434, 3.745], [2.066, 1.545, 7.992], [9.652, 9.079, 7.024], [2.853, 2.53, 7.23], [4.344, 2.22, 4.78], [1.212, 9.724, 10.297], [3.901, 5.36, 5.819], [8.518, 9.851, 7.364], [1.858, 9.135, 2.262], [7.579, 1.928, 7.322], [8.065, 0.67, 7.389], [1.078, 0.705, 7.355], [0.894, 2.739, 5.823], [3.503, 3.282, 4.506], [3.611, 0.141, 3.436], [10.132, 8.001, 9.728], [10.249, 7.985, 0.891]], "N": [[5.242, 2.021, 5.762], [1.407, 6.404, 3.123], [3.395, 5.122, 8.26], [8.538, 9.077, 4.4], [3.759, 7.858, 4.235], [5.729, 2.624, 2.182], [7.732, 1.494, 4.424], [6.338, 6.746, 4.785], [0.071, 3.285, 4.986], [7.176, 4.077, 5.401], [7.954, 7.441, 2.472], [9.431, 2.366, 2.617], [10.07, 2.406, 0.293], [8.322, 0.003, 1.91], [8.424, 6.165, 6.906], [6.209, 9.336, 3.599], [1.13, 6.826, 7.199], [10.241, 0.745, 5.151], [7.366, 1.73, 10.192], [8.342, 4.241, 9.227], [1.227, 8.609, 5.127], [5.548, 3.282, 8.523], [1.92, 3.404, 2.718], [3.33, 2.37, 9.934], [0.022, 4.79, 1.135], [5.054, 0.613, 8.303], [4.063, 5.519, 3.008], [8.829, 6.111, 4.191], [9.436, 7.065, 8.999], [0.706, 4.404, 8.701]], "O": [[7.452, 8.521, 0.047], [5.393, 7.111, 0.887], [4.508, 4.667, 0.395], [3.23, 8.713, 7.4], [5.387, 8.39, 8.687], [6.711, 6.294, 9.156], [5.108, 9.512, 6.002]], "Si": [[2.041, 7.966, 3.728], [8.158, 5.839, 8.613], [8.696, 1.59, 1.103], [2.37, 5.036, 3.467], [9.742, 7.197, 7.287], [4.716, 9.41, 7.592], [4.751, 2.098, 7.456], [8.453, 8.685, 1.33], [9.976, 3.98, 9.862], [9.976, 9.383, 5.225], [6.181, 7.635, 9.89], [4.203, 3.906, 9.359], [0.097, 6.327, 1.916], [6.981, 2.486, 5.647], [4.68, 6.381, 4.441], [1.77, 8.393, 6.81], [7.625, 0.014, 3.588], [0.305, 3.218, 1.789], [4.283, 5.999, 1.34], [7.279, 2.892, 8.875], [9.384, 2.07, 4.282], [5.991, 0.53, 9.98], [7.678, 5.611, 5.379], [7.234, 7.974, 3.971], [4.692, 9.314, 4.404], [1.591, 5.735, 8.485]]}}, "structure_relaxed_by_dft": {"cubic_cell_side_angstrom": 10.348, "positions_angstrom": {"C": [[3.829, 5.328, 7.098], [2.844, 2.67, 3.421], [0.49, 9.157, 9.216], [3.806, 1.767, 0.785], [1.011, 8.983, 1.154], [2.759, 6.698, 0.625], [4.851, 2.321, 1.546], [2.451, 1.446, 9.346], [2.132, 0.449, 10.315], [2.082, 6.644, 9.957], [2.84, 10.166, 2.252], [8.911, 6.582, 2.972], [2.938, 0.66, 1.11], [0.636, 1.312, 6.152], [2.835, 4.333, 5.279], [2.154, 3.302, 6.259], [0.607, 9.605, 7.77], [3.71, 1.432, 3.723], [2.074, 1.542, 7.995], [9.663, 9.077, 7.017], [2.845, 2.544, 7.245], [4.348, 2.214, 4.787], [1.216, 9.723, 10.305], [3.861, 5.347, 5.809], [8.531, 9.889, 7.346], [1.863, 9.139, 2.274], [7.581, 1.955, 7.313], [8.082, 0.702, 7.384], [1.053, 0.725, 7.356], [0.867, 2.752, 5.837], [3.475, 3.265, 4.534], [3.674, 0.131, 3.42], [10.136, 8.008, 9.731], [10.255, 7.982, 0.89]], "N": [[5.238, 2.012, 5.783], [1.398, 6.408, 3.135], [3.378, 5.13, 8.252], [8.599, 9.086, 4.36], [3.753, 7.848, 4.24], [5.761, 2.734, 2.153], [7.71, 1.473, 4.391], [6.3, 6.699, 4.82], [0.033, 3.308, 4.995], [7.224, 4.048, 5.323], [7.988, 7.447, 2.43], [9.444, 2.323, 2.605], [10.071, 2.399, 0.282], [8.308, 10.339, 1.876], [8.402, 6.163, 6.925], [6.259, 9.248, 3.643], [1.115, 6.835, 7.197], [10.23, 0.761, 5.141], [7.373, 1.739, 10.189], [8.355, 4.25, 9.242], [1.252, 8.638, 5.135], [5.561, 3.313, 8.525], [1.913, 3.38, 2.726], [3.351, 2.357, 9.935], [0.05, 4.771, 1.129], [5.053, 0.619, 8.306], [4.032, 5.506, 3.01], [8.733, 6.359, 4.256], [9.425, 7.064, 9.008], [0.741, 4.389, 8.704]], "O": [[7.44, 8.501, 0.022], [5.374, 7.112, 0.902], [4.468, 4.679, 0.388], [3.213, 8.727, 7.429], [5.357, 8.385, 8.706], [6.69, 6.28, 9.162], [5.096, 9.492, 6.016]], "Si": [[2.049, 7.979, 3.741], [8.154, 5.848, 8.635], [8.695, 1.568, 1.092], [2.349, 5.029, 3.49], [9.727, 7.202, 7.288], [4.701, 9.413, 7.603], [4.745, 2.116, 7.465], [8.458, 8.687, 1.291], [9.99, 3.965, 9.847], [9.999, 9.402, 5.222], [6.159, 7.622, 9.897], [4.198, 3.892, 9.363], [0.105, 6.306, 1.912], [6.981, 2.463, 5.623], [4.661, 6.374, 4.437], [1.757, 8.414, 6.821], [7.625, 10.316, 3.575], [0.3, 3.191, 1.778], [4.248, 6.003, 1.347], [7.285, 2.913, 8.875], [9.36, 2.066, 4.28], [5.996, 0.555, 9.969], [7.659, 5.605, 5.402], [7.343, 7.868, 4.03], [4.733, 9.283, 4.406], [1.583, 5.75, 8.473]]}}, "run_times": ["melt and quenches on learned NEPs in LAMMPS, and an anneal on PET-MAD-S 1.6, 6 runs (97 to 103 atoms): 3,163 to 6,055 s each on 4 vCPUs (AMD EPYC, Intel Xeon).", "r²SCAN+rVV10 relaxation in VASP, 5 runs (97 to 103 atoms): 428 to 980 s each on 16 vCPUs (AMD EPYC).", "r²SCAN response to a field in VASP, with no result, 2 runs: 51 to 77 s each on 16 vCPUs (AMD EPYC).", "r²SCAN+rVV10 elastic constants in VASP, 5 runs (97 to 103 atoms): 735 to 1,032 s each on 16 vCPUs (AMD EPYC, Intel Xeon).", "HSE06 levels in VASP, 3 runs (97 to 103 atoms): 98 to 546 s each on 16 vCPUs (AMD EPYC).", "r²SCAN optical spectrum in VASP, 3 runs (97 to 103 atoms): 411 to 654 s each on 16 vCPUs (AMD EPYC, Intel Xeon).", "r²SCAN response to a field in VASP (103 atoms): 2,640 s on 16 vCPUs (AMD EPYC).", "r²SCAN response to a field in VASP (again, by damped steps, as the Born charges had missed their sum rule) (103 atoms): 5,207 s on 16 vCPUs (Intel Xeon).", "r²SCAN+rVV10 force constants in VASP (103 atoms): 684 s on 16 vCPUs (AMD EPYC)."]}